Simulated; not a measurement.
{"step": "BH2OC(CH3)(CHC(CH3)(O))* → acac* + BH2*", "abbreviations": {"acac": "acetylacetonate, C5H7O2"}, "face": "Rh(111)", "about": "Part of a network of reactions for the thermal atomic layer deposition of Rh on itself. The slab was cut from the crystal at rev-vdW-DF2's lattice (a = 3.811 Å), and is 6.6 Å thick, with its lowest 50% of atoms held. In rev-vdW-DF2's tests of this slab with Cl, CO and an adatom, a finer k-mesh than the energies' moved an energy of adsorption by up to 0.01 eV (0.6%), a wider cell (where the site was the same) by 0.04 eV (2.1%), and more held layers by 0.06 eV (3.0%), where the percentages are of those energies' mean size. The clean slab has no moment in rev-vdW-DF2, but r²SCAN+rVV10 has a magnetic state that is 3 meV an atom lower, which isn't used.", "method": "Plane-wave PAW DFT in our DFT code. rev-vdW-DF2 made the structures and vibrations, from starts that learned potentials proposed, and r²SCAN+rVV10, optB88-vdW and RPBE are single points on those structures. optB88-vdW is close kin to rev-vdW-DF2, so their agreement shows little, and RPBE has no dispersion, so it binds large fragments too weakly. A star marks what is adsorbed. Each fragment is alone in its cell on a clean face, where a film that grows is crowded and rough. Energies are electronic, with no zero-point energy unless they say so. The slab is Rh64, with its lowest 32 atoms held, in a cell of 1.01 nm² by 25 Å, with a dipole correction. Its k-mesh is 2×2 shifted for structures and 3×3 shifted for energies, which are extrapolated from a Gaussian smearing of 0.2 eV. Each energy had a search for lower electronic states. rev-vdW-DF2's also tested for a magnet, and the other methods have spin only where it found one. Wavenumbers are with the slab held still, so by the reduced mass the stretch of a bond to one of its atoms is too low, by up to about half where that atom is much the lighter. Reactants and products are each at their lowest found, and apart, from runs that aren't among those timed here. Free molecules and solids were relaxed in rev-vdW-DF2 too, in cells and meshes of their own, and each method has one cutoff for them and the slab. Atoms count as bonded within 1.22 times the sum of their covalent radii plus 0.1 Å, and hollows of different stacking aren't told apart.", "search": "The learned potential PET-MAD began 18 scans and 40 guesses with the bonds half made, and refined the lowest, which it also tried at 24 other places. Another learned potential climbed from 32 copies of the lowest tops. DFT tried 3 of the lowest paths, and a lower one may exist. Moves between sites and conformers are taken to be faster than the step. One calculator jumped between all these structures, which is the likely cause of any warning on its trajectory's energy.", "known_errors": ["Against 15 barriers of small molecules on Ru, Rh, Ir and NiAl, derived from measurements (three are those of functionals that match molecular beams, one of them RPBE), the mean absolute error was 0.41 eV (46% of the mean size) in rev-vdW-DF2, 0.50 (55%) in r²SCAN+rVV10, 0.35 (39%) in optB88-vdW and 0.16 (18%) in RPBE. On average rev-vdW-DF2 put the 7 from the gas 0.56 eV (77%) too low, the 5 splittings on the surface 0.29 eV (31%) too low and the 3 recombinations 0.28 eV (22%) too high. In rev-vdW-DF2, 29 differences between them of over 0.2 eV (0.87 on average) were 58% off, and 86% had the right sign. So rev-vdW-DF2 missed our pass mark (0.2 eV and 25%, with differences under 50% off and 85% right in sign). RPBE met it. Trends between faces are barely tested. No measured case had a halogen, a precursor or a large ligand, or was on Mo or a silicide.", "A random 162 steps were searched again on PET-MAD alone, about three times as hard and from another seed. In rev-vdW-DF2 its top was over 0.1 eV lower (about 14% of a typical barrier) in 24, and that much higher in 11. Only 10 of the lower ones were converged saddles that lead to the products, and those were at most 0.5 eV lower.", "As a test of the program alone, VASP made r²SCAN+rVV10 single points on the same structures for 1099 steps of smaller fragments without spin. Its barriers differed from our DFT code's by a mean 0.004 eV (0.6% of their mean size), and by at most 0.03."], "outcome": "The top is a saddle that was converged on DFT's forces, with a negative curvature along its mode. DFT relaxations from its two sides gave the structures before and after it. Those could stop at 0.05 eV/Å, so either may be a shelf and no true minimum.", "top_above_the_reactants_eV": {"rev-vdW-DF2": 0.57, "r²SCAN+rVV10": 0.59, "optB88-vdW": 0.51, "RPBE": 0.57, "range": "0.08 eV, 14% of their mean size (0.08 eV without RPBE)"}, "top_above_the_free_molecule_eV": {"rev-vdW-DF2": -1.27, "r²SCAN+rVV10": -1.86, "optB88-vdW": -1.11, "RPBE": 0.87, "range": "2.73 eV, 214% of their mean size (0.75 eV without RPBE)", "signs": "differ, but only by RPBE's"}, "reaction_energy_eV": {"rev-vdW-DF2": 0.11, "r²SCAN+rVV10": 0.08, "optB88-vdW": 0.04, "RPBE": -0.02, "range": "0.13 eV, of values near zero (0.07 eV without RPBE)", "signs": "too near zero to tell"}, "rates": {"about": "By transition-state theory, at kT/h over the highest in free energy of the top and the two sides, with no tunnelling, diffusion or count of equivalent paths. Where two fragments meet, a constant is per site, and is to be multiplied by both coverages. The adsorbate's atoms vibrate harmonically on a rigid slab, with imaginary modes and those under 50 cm⁻¹ raised to that, which understates the entropy of what is loosely bound.", "°C": [200, 300, 400], "forward": {"rev-vdW-DF2_zero_point_change_to_the_top_eV": -0.01, "rev-vdW-DF2_prefactor_over_the_top_at_300_°C_per_s": "5.6e+12", "log10_rate_constant_per_s": {"rev-vdW-DF2": [6.8, 7.9, 8.6], "r²SCAN+rVV10": [6.5, 7.7, 8.5], "optB88-vdW": [7.4, 8.3, 9.0], "RPBE": [6.8, 7.9, 8.6], "range": [0.9, 0.6, 0.5], "range_without_RPBE": [0.9, 0.6, 0.5]}}, "backward": {"rev-vdW-DF2_zero_point_change_to_the_top_eV": 0.01, "rev-vdW-DF2_prefactor_over_the_top_at_300_°C_per_s": "2.5e+12", "log10_rate_constant_per_s": {"rev-vdW-DF2": [7.5, 8.3, 8.9], "r²SCAN+rVV10": [6.9, 7.9, 8.6], "optB88-vdW": [7.3, 8.2, 8.8], "RPBE": [6.1, 7.2, 8.0], "range": [1.4, 1.1, 0.9], "range_without_RPBE": [0.6, 0.4, 0.3]}}, "from_the_gas": {"about": "Of an ideal gas that is trapped at every collision, and then either leaves or takes this step, on 15 sites a nm².", "collisions_per_site_and_s_at_10_Pa": [7600.0, 6900.0, 6400.0], "log10_chance_per_collision": {"rev-vdW-DF2": [0.0, 0.0, 0.0], "r²SCAN+rVV10": [0.0, 0.0, 0.0], "optB88-vdW": [0.0, 0.0, 0.0], "RPBE": [-14.3, -12.9, -11.8], "range": [14.3, 12.9, 11.8], "range_without_RPBE": [0.0, 0.0, 0.0]}}}, "in_rev-vdW-DF2": {"apart": {"BH2OC(CH3)(CHC(CH3)(O))*": "B to 3 Rh; H to 1 Rh (×2); O to 1 Rh (×2); C to 1 Rh (×2); C to 2 Rh", "BH2*": "B to 3 Rh; H to 1 Rh", "acac*": "C to 1 Rh (×3); O to 2 Rh; O to 1 Rh"}, "along_the_path": {"before": {"eV_against_the_top_on_the_structures_mesh": -0.34, "parting_B1–O4_Å": 1.49, "bonded": "B to 3 Rh; H to 1 Rh (×2); O to 1 Rh; C to 1 Rh (×3); O to 2 Rh"}, "top": {"eV_against_the_top_on_the_structures_mesh": 0.0, "parting_B1–O4_Å": 1.95, "bonded": "B to 3 Rh; H to 1 Rh; O to 1 Rh; C to 1 Rh (×3); O to 2 Rh"}, "after": {"eV_against_the_top_on_the_structures_mesh": -0.18, "parting_B1–O4_Å": 2.51, "bonded": "B to 3 Rh; H to 1 Rh; O to 1 Rh; C to 1 Rh (×3); O to 2 Rh"}}, "at_the_top": {"bonds_to_the_slab_Å": {"B1–Rh(s)": [2.1, 2.19, 2.21], "H3–Rh(s)": [1.71], "O4–Rh(s)": [2.08], "C5–Rh(s)": [2.3], "C10–Rh(s)": [2.15], "C12–Rh(s)": [2.1], "O17–Rh(s)": [2.12, 2.24]}, "own_bonds_Å": {"B1–H2": 1.21, "B1–H3": 1.38, "O4–C5": 1.36, "C5–C6": 1.5, "C5–C10": 1.43, "C10–C12": 1.5, "C12–C13": 1.51, "C12–O17": 1.39}, "bader_charge_e": -0.6, "bader_charges_e": {"B1": 1.03, "O4": -1.03, "C5": 0.53, "C6": 0.03, "C10": -0.09, "C12": 0.45, "C13": 0.02, "O17": -0.93}, "work_function_eV": {"clean": 5.43, "with_it": 4.62}, "d_band_centre_of_the_bonded_atoms_when_clean_eV": -1.77, "largest_move_of_a_slab_atom_Å": 0.22, "wavenumbers_cm-1": "267i 107 117 146 161 199 213 224 227 283 303 314 332 370 394 451 479 500 515 555 565 574 761 788 832 872 912 974 989 998 1083 1135 1162 1187 1230 1333 1348 1372 1403 1409 1415 1421 1693 2470 2901 2903 2952 2976 3000 3030 3035", "structure_Å": "B1 0.00 0.00 1.55; H2 -0.64 -0.45 2.47; H3 0.20 1.34 1.79; O4 1.64 -0.90 2.10; C5 2.97 -0.67 2.25; C6 3.32 0.57 3.03; H7 2.94 0.45 4.06; H8 2.84 1.47 2.60; H9 4.41 0.73 3.06; C10 3.87 -1.78 2.15; H11 4.85 -1.66 2.62; C12 3.43 -3.20 1.97; C13 2.46 -3.77 2.98; H14 2.94 -3.78 3.98; H15 2.19 -4.81 2.71; H16 1.54 -3.17 3.03; O17 4.51 -4.03 1.73; Rh(s) 1.36 -0.89 0.05; Rh(s) 0.02 1.52 0.10; Rh(s) -1.37 -0.85 0.06; Rh(s) 4.02 -0.84 0.22; Rh(s) 2.67 -3.19 0.01; Rh(s) 4.06 -5.48 0.08; Rh(s) 5.46 -3.20 0.02"}}, "notes": ["In RPBE the reactant lies above the free molecule at this structure, so that method's rates here mean little.", "No barrier was sought between the gas and its adsorbed state."], "run_times": ["a search for a fragment's poses with the learned potential PET-MAD (81 atoms): 736 s on 16 vCPUs (AMD EPYC).", "a search for a step's saddles with the learned potential PET-MAD (81 atoms): 913 s on 16 vCPUs (AMD EPYC).", "rev-vdW-DF2 search for a saddle and its ends in our DFT code, with the learned potential PET-MAD choosing the steps (81 atoms): 835 s on 16 vCPUs (AMD EPYC).", "rev-vdW-DF2 relaxation of a slab in our DFT code (64 atoms): 27 s on 16 vCPUs (AMD EPYC).", "rev-vdW-DF2 single point on a slab in our DFT code, with a search for lower electronic states, 3 runs (64 to 81 atoms): 18 to 357 s each on 16 vCPUs (AMD EPYC).", "r²SCAN+rVV10 single point on a slab in our DFT code, with a search for lower electronic states, 2 runs (64 to 81 atoms): 101 to 273 s each on 16 vCPUs (AMD EPYC).", "optB88-vdW single point on a slab in our DFT code, with a search for lower electronic states, 2 runs (64 to 81 atoms): 40 to 91 s each on 16 vCPUs (AMD EPYC).", "RPBE single point on a slab in our DFT code, with a search for lower electronic states, 2 runs (64 to 81 atoms): 29 to 62 s each on 16 vCPUs (AMD EPYC).", "searches for saddles and their ends with a learned potential, and not DFT (81 atoms): 23 s on one shared H100.", "rev-vdW-DF2 force constants of an adsorbate by finite differences in our DFT code, 3 runs (81 atoms): 477 to 796 s each on 16 vCPUs (AMD EPYC)."]}